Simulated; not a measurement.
{"film": "amorphous TeO₂", "guest": "Mo", "charge": "0", "method": "Plane-wave PAW DFT in our DFT code, at Γ, in fixed periodic cells with one added atom of the guest. Many starts were proposed by a learned potential, and r²SCAN found every structure here, with a cutoff of 330 eV, coarse grids and a held total spin. Energies are single points at those structures, with a free spin and the program's search for lower electronic states, in r²SCAN, r²SCAN+rVV10 and PBEsol at 570 eV, and in HSE06 and DD-PBE0 at 510 eV. (The cutoffs are smooth, and the program's warnings quote their upper ends, 10% higher.) Another method may prefer another site, spin or path than r²SCAN's. DD-PBE0 is PBE0 with 1/ε∞ of exact exchange, here 0.22. A full shell with a wide gap was tested for a magnetic state only in r²SCAN. There is no spin–orbit coupling, and no thermal or zero-point term. A cell's highest filled and lowest empty Kohn–Sham levels are given where they lie at the guest, shifted for its images, which can put them outside the gap.", "cells": "The film is modelled by 6 periodic cells, with no surface, which were chosen from 8 for a low energy and a wide gap. First the learned potential PET-MAD-S 1.6 quenched them from the melt at a median rate of about 50 K/ps, with springs to keep hot anions from pairing. r²SCAN, in an earlier build of our DFT code, then aged each by keeping whichever of over 100 local disturbances lowered it, and r²SCAN+rVV10 relaxed it to zero stress. This record uses 2 of them.", "check_against_measurements": "This film and charge haven't been checked. In the method's main check, which it missed, singly charged ions' barriers in SiO₂ and As₂Se₃ were about a quarter too low. Six looser comparisons were from 56% too low to 31% too high, and four disputed or doubtful measurements were missed by factors of 2 to 9.", "known_errors": "Cells' barriers scatter by a median 21% of their mean. A missed chain leaves a barrier too high, and a missed site too low. Searched twice as hard from another seed, 11 barriers under 2.8 eV moved by a mean of 7% (37% at worst). Higher ones are usually too high: 11 moved by a mean of 12% (39% at worst), mostly downwards. The RPA, at r²SCAN's structures, differed from 113 full shells' barriers by a mean of 4%, and VASP's r²SCAN from 14 barriers by 1%. In cells four times as large, 9 barriers at charge +1 moved by a mean of 1.4%, and 3 other saddles weren't found again. Real films have rarer and deeper traps, and other defects, than a few small cells do.", "film_alone": {"atoms_in_a_cell": {"O": 68, "Te": 34}, "density_g_per_cm3": 5.61, "r²SCAN_permittivity_at_Γ_as_a_median_of_three_cells": {"static": 24.56, "optical": 4.49}, "gap_at_Γ_eV": {"r²SCAN": 3.12, "r²SCAN+rVV10": 3.09, "PBEsol": 2.74, "HSE06": 3.91, "DD-PBE0": 4.42}}, "definitions": "A cell's barrier is the highest top on the lowest chain of hops found that takes the guest from its lowest site to a site at least 10 Å away, and counts from the lowest site. The search, in r²SCAN, pulled the guest from the low sites in many directions, ran elastic bands between some of them, converged the saddles that mattered, and relaxed to both sides of each. The other methods were run only at the first site and r²SCAN's one or two highest tops, so they can miss their own highest. It's that atom's own barrier, with no field and no other defect. The charge is the whole cell's, and the barrier has no correction for its images. The film's strain energy is that of its atoms as they stand, with the guest taken away, over the untouched film. Its lasting change compares the last site with the first, each emptied and relaxed. Two of the film's atoms count as bonded up to 0.33 Å over their covalent radii's sum, unless both are Si, Ge, B or P and they share two or more N, O or C neighbours. A bond is listed as broken or made only if their distance also changes by over 0.5 Å, and a metal's contacts with metals, Si or Ge aren't listed.", "this_charge's_mean_energy_over_the_stablest_at_mid-gap_eV": {"r²SCAN": 0.0, "HSE06": 0.48}, "mean_barrier_eV": {"r²SCAN": 4.83, "r²SCAN+rVV10": 4.79, "PBEsol": 4.43, "HSE06": 4.88, "DD-PBE0": 4.87}, "methods_spread_percent_of_r²SCAN's": 9, "methods_agree_on_the_cells'_order": true, "rates": {"about": "log₁₀ of the rate a second of such a move, from each method's mean barrier, with an assumed prefactor of 10¹³ a second, no field, and the film and the charge unchanged. An error of 0.2 eV is 1.5 powers of ten at 400 °C.", "100 °C": {"r²SCAN": -52.2, "r²SCAN+rVV10": -51.7, "PBEsol": -46.8, "HSE06": -52.9, "DD-PBE0": -52.8, "r²SCAN's_slowest_and_fastest_cells": [-55.7, -48.6]}, "400 °C": {"r²SCAN": -23.2, "r²SCAN+rVV10": -22.9, "PBEsol": -20.2, "HSE06": -23.5, "DD-PBE0": -23.5, "r²SCAN's_slowest_and_fastest_cells": [-25.1, -21.1]}}, "by_cell": {"cell 1": {"search": "426 pulls (180 of them drawing together atoms of the film that had lost a bond) and 11 bands met 392 sites and 9 converged saddles, in 32,982 force calls, of which the last 5,790 gained little or nothing.", "barrier_eV": {"r²SCAN": 5.09, "r²SCAN+rVV10": 5.06, "PBEsol": 4.59, "HSE06": 5.13, "DD-PBE0": 5.13}, "r²SCAN": {"lowest_site": {"film's_bonds_changed": {"broken": {"Te–O": 12}, "made": {"Te–O": 3, "Te–Te": 1}}, "neighbours_Å": "O 1.73, O 1.76, O 1.84, O 1.98, O 2.19, O 2.23", "guest's_Bader_charge_e": 2.81, "cell's_moment_μB": 0, "film's_strain_energy_eV": 15.03, "atoms_within_3.6_Å_of_the_guest_xyz": "O 0.71 -0.24 -1.55; O 0.80 -1.22 0.99; O 0.79 1.54 0.64; O -1.62 -1.09 -0.36; O -1.43 0.50 1.58; O -1.30 1.53 -0.97; Te -3.21 -0.91 0.71; Te -1.74 2.36 1.75"}, "highest_top": {"distance_from_the_lowest_site_Å": 4.1, "film's_bonds_changed_since_then": {"broken": {"Te–O": 13}, "made": {"Te–O": 15, "Te–Te": 2}}, "neighbours_Å": "O 1.72, O 1.77, O 1.87, O 2.02, O 2.09, O 2.51", "guest's_Bader_charge_e": 2.73, "cell's_moment_μB": 0, "lowest_empty_level": {"over_the_film's_valence_edge_eV": 2.33, "share_on_the_guest": 0.49}, "film's_strain_energy_eV": 18.04, "atoms_within_3.6_Å_of_the_guest_xyz": "O -1.49 -0.73 -0.46; O 1.11 -0.56 -1.25; O 0.72 -0.17 1.71; O 1.06 1.70 -0.25; O -1.12 1.60 0.75; O 0.66 -2.36 0.56; O -0.57 0.46 -2.86; Te 2.40 -1.86 0.06; Te 0.70 1.52 2.72; O -3.09 1.21 -0.92; O -1.70 -2.25 2.20"}, "hops": [{"top_eV": 2.9, "top_is": "the highest point of a pull or a band, as no saddle converged", "neighbours_at_the_top_Å": "O 1.74, O 1.79, O 1.90, O 1.99, O 2.13", "next_site_eV": 0.78, "neighbours_there_Å": "O 1.72, O 1.82, O 1.85, O 1.91, O 2.02", "guest_moves_Å": 1.8, "film's_largest_move_Å": 3.0, "lesser_sites_passed": 10}, {"top_eV": 4.31, "top_is": "the highest point of a pull or a band, as no saddle converged", "neighbours_at_the_top_Å": "O 1.74, O 1.82, O 1.89, O 1.99, O 2.21, O 2.26", "next_site_eV": 0.8, "neighbours_there_Å": "O 1.72, O 1.77, O 1.85, O 1.99, O 2.14, O 2.28", "guest_moves_Å": 0.6, "film's_largest_move_Å": 2.7}, {"top_eV": 5.09, "top_is": "the highest point of a pull or a band, as no saddle converged", "neighbours_at_the_top_Å": "O 1.72, O 1.77, O 1.87, O 2.02, O 2.09, O 2.51", "next_site_eV": 2.63, "neighbours_there_Å": "O 1.72, O 1.79, O 1.79, O 1.91, O 2.21, O 2.65", "guest_moves_Å": 4.1, "film's_largest_move_Å": 3.6}, {"top_eV": 4.48, "top_is": "the highest point of a pull or a band, as no saddle converged", "neighbours_at_the_top_Å": "O 1.71, O 1.81, O 1.84, O 2.11, O 2.16, O 2.17, O 2.77", "next_site_eV": 2.21, "neighbours_there_Å": "O 1.73, O 1.78, O 1.96, O 2.01, O 2.06, O 2.09", "guest_moves_Å": 2.7, "film's_largest_move_Å": 2.1, "lesser_sites_passed": 3}, {"top_eV": 4.03, "top_is": "the highest point of a pull or a band, as no saddle converged", "neighbours_at_the_top_Å": "O 1.71, O 1.74, O 1.87, O 1.97, O 2.05", "next_site_eV": 1.49, "neighbours_there_Å": "O 1.73, O 1.74, O 1.88, O 1.90, O 2.10", "guest_moves_Å": 1.1, "film's_largest_move_Å": 2.7, "lesser_sites_passed": 6}, {"top_eV": 3.64, "neighbours_at_the_top_Å": "O 1.70, O 1.74, O 1.84, O 1.98, O 2.18", "next_site_eV": 3.15, "neighbours_there_Å": "O 1.70, O 1.78, O 1.84, O 1.92, O 2.11", "guest_moves_Å": 2.8, "film's_largest_move_Å": 2.7, "lesser_sites_passed": 5}], "film's_bonds_changed_at_the_end": {"broken": {"Te–O": 32}, "made": {"Te–O": 36, "Te–Te": 2}}, "lasting_change_in_the_film_eV": 3.27}}, "cell 2": {"search": "195 pulls (61 of them drawing together atoms of the film that had lost a bond) and 6 bands met 184 sites and 3 converged saddles, in 12,519 force calls, of which the last 7,860 gained little or nothing.", "barrier_eV": {"r²SCAN": 4.56, "r²SCAN+rVV10": 4.53, "PBEsol": 4.27, "HSE06": 4.64, "DD-PBE0": 4.62}, "r²SCAN": {"lowest_site": {"film's_bonds_changed": {"broken": {"Te–O": 20}, "made": {"Te–O": 20, "Te–Te": 1}}, "neighbours_Å": "O 1.76, O 1.77, O 1.81, O 1.98, O 2.13, O 2.22", "guest's_Bader_charge_e": 2.81, "cell's_moment_μB": 0, "lowest_empty_level": {"over_the_film's_valence_edge_eV": 2.62, "share_on_the_guest": 0.47}, "film's_strain_energy_eV": 14.41, "atoms_within_3.6_Å_of_the_guest_xyz": "O 0.92 1.13 0.99; O -0.92 1.02 -1.13; O 1.33 -0.63 -1.06; O -1.50 -0.08 1.29; O -0.98 -1.82 -0.54; O 0.78 -1.40 1.54; O 1.41 2.01 -2.11; Te 1.94 -0.22 2.74; Te -2.83 -2.13 0.41; Te 0.27 -3.38 1.19"}, "highest_top": {"distance_from_the_lowest_site_Å": 1.7, "film's_bonds_changed_since_then": {"broken": {"Te–O": 22, "Te–Te": 1}, "made": {"Te–O": 17}}, "neighbours_Å": "O 1.70, O 1.75, O 1.85, O 1.98, O 2.43, O 2.68", "guest's_Bader_charge_e": 2.66, "cell's_moment_μB": 0, "lowest_empty_level": {"over_the_film's_valence_edge_eV": 2.53, "share_on_the_guest": 0.5}, "film's_strain_energy_eV": 16.19, "atoms_within_3.6_Å_of_the_guest_xyz": "O -0.93 -1.00 -1.00; O 0.55 1.21 -1.13; O 0.61 -0.86 1.53; O -1.61 0.30 1.11; O 0.22 1.91 1.48; O 2.66 0.28 0.13; Te -0.63 0.17 2.78; O 1.18 -2.64 -0.75; O 1.58 -0.63 -2.75"}, "hops": [{"top_eV": 3.66, "top_is": "the highest point of a pull or a band, as no saddle converged", "neighbours_at_the_top_Å": "O 1.74, O 1.82, O 1.88, O 1.98, O 2.09, O 2.14", "next_site_eV": 0.49, "neighbours_there_Å": "O 1.75, O 1.78, O 1.83, O 1.95, O 2.16, O 2.18", "guest_moves_Å": 0.1, "film's_largest_move_Å": 1.3, "lesser_sites_passed": 1}, {"top_eV": 2.95, "top_is": "the highest point of a pull or a band, as no saddle converged", "neighbours_at_the_top_Å": "O 1.70, O 1.71, O 1.93, O 1.93, O 2.26, O 2.38", "next_site_eV": 1.24, "neighbours_there_Å": "O 1.69, O 1.74, O 1.92, O 1.94, O 2.29, O 2.39", "guest_moves_Å": 1.6, "film's_largest_move_Å": 2.3}, {"top_eV": 4.56, "top_is": "the highest point of a pull or a band, as no saddle converged", "neighbours_at_the_top_Å": "O 1.70, O 1.75, O 1.85, O 1.98, O 2.43, O 2.68", "next_site_eV": 1.3, "neighbours_there_Å": "O 1.69, O 1.83, O 1.97, O 2.00, O 2.06, O 2.15", "guest_moves_Å": 2.9, "film's_largest_move_Å": 3.4, "lesser_sites_passed": 1}, {"top_eV": 4.37, "top_is": "the highest point of a pull or a band, as no saddle converged", "neighbours_at_the_top_Å": "O 1.74, O 1.78, O 1.85, O 2.04, O 2.66, Te 3.20", "next_site_eV": 2.04, "neighbours_there_Å": "O 1.70, O 1.76, O 1.98, O 2.01, O 2.10, O 2.31", "guest_moves_Å": 2.2, "film's_largest_move_Å": 2.5, "lesser_sites_passed": 4}, {"top_eV": 4.26, "neighbours_at_the_top_Å": "O 1.68, O 1.91, O 1.97, O 2.29, O 2.40, Te 2.75", "next_site_eV": 1.57, "neighbours_there_Å": "O 1.79, O 1.80, O 1.87, O 1.97, O 2.08, Te 2.92", "guest_moves_Å": 4.6, "film's_largest_move_Å": 4.0, "lesser_sites_passed": 7}, {"top_eV": 3.62, "top_is": "the highest point of a pull or a band, as no saddle converged", "neighbours_at_the_top_Å": "O 1.70, O 1.78, O 1.96, O 2.22, O 2.49, Te 2.73", "next_site_eV": 2.1, "neighbours_there_Å": "O 1.78, O 1.88, O 1.94, O 1.96, O 2.14, O 2.51, Te 2.69", "guest_moves_Å": 2.3, "film's_largest_move_Å": 1.5}], "film's_bonds_changed_at_the_end": {"broken": {"Te–O": 26}, "made": {"Te–O": 21, "Te–Te": 1}}}}}, "doubts": ["Some of these results are doubtful; see the notes after them."], "notes_on_the_results": {"doubts": ["The highest top in cell 1 is the highest point of a pull or a band, as no saddle converged, so it's rough.", "In cell 1 the guest leaves the film damaged, so a lower way probably exists, which may be a collective one.", "The highest top in cell 2 is the highest point of a pull or a band, as no saddle converged, so it's rough."]}, "run_times": ["further relaxations at one charge, in r²SCAN at the searches' cutoff, in our DFT code, 2 runs (103 atoms): 183 to 189 s each on one H100.", "a stretch of the search for hops, in r²SCAN at the searches' cutoff, in our DFT code, 4 runs (103 atoms): 343 to 2,913 s each on one H100.", "searches for saddles and their ends with a learned potential, and not DFT, 4 runs (103 atoms): 469 to 832 s each on one shared H100.", "single points in r²SCAN, with the search for lower states, in our DFT code, 8 runs (102 to 103 atoms): 155 to 4,142 s each on 8 vCPUs (AMD EPYC 9755, Intel Xeon 6975P-C).", "single points in r²SCAN, then r²SCAN+rVV10, then PBEsol, with the search for lower states, in our DFT code, 5 runs (103 atoms): 225 to 417 s each on 8 vCPUs (AMD EPYC 9755).", "single points in HSE06, then DD-PBE0, with the search for lower states, in our DFT code, 5 runs (103 atoms): 32 to 37 s each on one H100.", "relaxations of the film with the guest taken out, in r²SCAN at the searches' cutoff, in our DFT code, 2 runs (102 atoms): 1,054 to 1,819 s each on 4 vCPUs (AMD EPYC 9755)."]}